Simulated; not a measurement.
{"case": "Pt in place of Au at the interface of Au(001) on β-Ga₂O₃(100)", "method": "The results below are calculated by density functional theory, and not measured. Each follows the name of its functional. The learned potential PET-MAD relaxed 79 starting structures. From its lowest, r²SCAN in our DFT code (PAW, 500 eV, Gaussian smearing of 0.1 eV) relaxed 7 to 0.02 eV/Å on a shifted 4×4 k-mesh, and gave the listed sites' values on 8×7. The slab has a dipole correction. Its two ends are held, at the distance that PET-MAD's relaxation or else the clean cell gave, unless r²SCAN's stress across it was over 0.3 GPa and so reset that. HSE06, also in our DFT code, ran on the whole cell at r²SCAN's structures. Its value is its difference from r²SCAN on 5×5, added to r²SCAN's. Taking that on 4×4 instead moves the energies and shifts that are given by up to 0.04 eV. Band edges are the bulk crystal's in the same functional, placed in the cell by the potential at its atoms. For the lower density, only each region's lowest site, and any undistorted rival of a distorted one, were relaxed again by r²SCAN in a wider cell, with spin where they had it and values on 3×3. The meshes leave a change of under about 0.03 eV between the densities unresolved. A site has spin only where a moment is given. Nothing has spin–orbit coupling.", "check_against_measurements": "Too few measurements were found to check this method on compounds: r²SCAN missed 5 measured shifts of the barrier, all but one by hydrogen at an unknown density, by 0.06 eV (root mean square), against 0.14 eV for guessing no change. At contacts on Si and Ge the same method failed its checks of both segregation energies and shifts. No measurement tested a segregation or partition energy at a contact on a compound, which site is lowest, the barriers themselves, or any value in HSE06 or at the lower density.", "numerical_checks": "In 24 cases at contacts, r²SCAN single points in VASP came within 0.08 eV of our DFT code's for one segregation energy each and any shift, and a finer k-mesh moved those by up to 0.04 eV. A longer search found no lower site for that energy but for a form of Se in Si that only a dense sheet can take. A slab thinner by a fifth moved four dopants' energies at one contact by up to 0.07 eV from the semiconductor's interior and 0.13 eV from the metal's.", "limits": "This is one ordered interface at 0 K, with one dopant atom in each cell. It has no steps, dislocations, vacancies, clusters or second phases, which can dominate a real sample, and nothing tests whether so much of the dopant would dissolve.", "interface": "Calculated figures here are r²SCAN's, unless another method is named. Au (fcc, space group Fm-3m, with a = 4.12 Å before straining) is laid with its (001) face on β-Ga₂O₃(100), and its [1 1 0] direction along the semiconductor's [0 1 0]. The semiconductor has r²SCAN's own lattice, and the contact is strained to fit it, by +4.2% along that direction and −0.4% across it. This orientation was picked because it fits a small cell, and needn't be the one in which a real film grows. The oxide ends in its (100)B cleavage, between layers of GaO₆ octahedra. The β-Ga₂O₃ ends in a plane of 4 O and 2 Ga. The next plane has 4 Au, and the one over it 4 Au. The two crystals' nearest atoms are 2.77 Å apart. The slab has 22 Å of the semiconductor under 14 Å of the contact. The contact's far face is held on the strained crystal's sites, and is bare. The semiconductor's far face is bare too. The learned potential PET-MAD searched over where the contact begins and how the two lie, with single atoms of Au added or removed, and r²SCAN relaxed 8 of its lowest structures. The lowest of those was taken. Short anneals with that potential then found no lower arrangement of the same atoms. The search may have missed a lower structure, and kept only abrupt ones, so any mixing or further reaction of the two crystals is left out. The structure wasn't compared with a measured one.", "definitions": "The segregation energy is that of the cell with Pt on the lowest site found at the interface, less that with it on the lowest found in one side's interior, both in place of Au. It is negative where the dopant prefers the interface, which reaches from about 2.8 Å under the boundary to 4.4 Å over it. The boundary is the height at which β-Ga₂O₃, below, meets Au. The energies in sites count from that lowest site at the interface. Every cell is neutral and has one dopant, so in an interior too the dopants form a sheet. Its carriers can pass to the other side, 1 to 2 nm away, so that reference isn't a bulk crystal's at a set Fermi level. The shift is the doped cell's barrier for electrons less the clean cell's, from the electrostatic potential at the deep atoms of each side, so that it includes any band bending in the first 1 to 2 nm. The barrier for holes changes by as much the other way. A barrier lies between the Fermi level and a band edge of bulk β-Ga₂O₃, and is negative where the Fermi level is in that band. Pt was also tried as an interstitial, with DFT only where the potential put that near the lowest. Sites that replace different atoms are compared at the chemical potentials that the crystals Ga₂O₃ and Au set. It wasn't tried in place of Ga or O, where it may lie lower.", "dopant_density_in_1e14_per_cm2": 2.83, "segregation_energy_eV": {"from the interior of Au": {"r2SCAN": 0.07, "HSE06": 0.07}}, "electron_barrier_shift_eV": {"r2SCAN": 0.01, "HSE06": -0.02}, "lowest_site_at_the_interface": {"relaxed_in": "r2SCAN", "place": "the second atomic layer of Au", "sort": "in place of Au", "height_over_the_boundary_A": 3.4, "neighbours": "12 Au at 2.84 to 3.04 Å", "replaces_atom": 74}, "barriers_eV": {"r2SCAN": {"clean": {"for electrons": 0.17, "for holes": 2.86}, "doped": {"for electrons": 0.18, "for holes": 2.85}}, "HSE06": {"clean": {"for electrons": 0.49, "for holes": 3.69}, "doped": {"for electrons": 0.47, "for holes": 3.71}}}, "at_a_lower_density_in_r2SCAN": {"dopant_density_in_1e14_per_cm2": 0.71, "segregation_energy_eV": {"from the interior of Au": 0.06}, "electron_barrier_shift_eV": 0.02, "neighbours_at_the_interface": "12 Au at 2.84 to 3.01 Å"}, "sites": [{"relaxed_in": "r2SCAN", "place": "the first atomic layer of Au", "sort": "in place of Au", "height_over_the_boundary_A": 1.5, "neighbours": "8 Au at 2.78 to 3.05 Å", "replaces_atom": 78, "counts_as_the_interface": true, "energy_eV": {"r2SCAN": 0.44}, "electron_barrier_shift_eV": {"r2SCAN": 0.13}}, {"relaxed_in": "r2SCAN", "place": "the second atomic layer of Au", "sort": "in place of Au", "height_over_the_boundary_A": 3.4, "neighbours": "12 Au at 2.84 to 3.04 Å", "replaces_atom": 74, "counts_as_the_interface": true, "energy_eV": {"r2SCAN": 0.0, "HSE06": 0.0}, "electron_barrier_shift_eV": {"r2SCAN": 0.01, "HSE06": -0.02}}, {"relaxed_in": "r2SCAN", "place": "the second atomic layer of Au", "sort": "in place of Au", "height_over_the_boundary_A": 3.4, "neighbours": "12 Au at 2.84 to 3.04 Å", "replaces_atom": 71, "counts_as_the_interface": true, "energy_eV": {"r2SCAN": 0.01, "HSE06": 0.0}, "electron_barrier_shift_eV": {"r2SCAN": -0.01, "HSE06": -0.04}}, {"relaxed_in": "r2SCAN", "place": "the interior of Au", "sort": "in place of Au", "height_over_the_boundary_A": 7.4, "neighbours": "12 Au at 2.86 to 3.04 Å", "replaces_atom": 73, "counts_as_the_interface": false, "energy_eV": {"r2SCAN": -0.07, "HSE06": -0.07}}], "change_in_an_electrons_potential_energy": {"about": "In r²SCAN, with the dopant on that lowest site: the median over the other atoms in slices of 4 Å, against the deep atoms of β-Ga₂O₃.", "height_over_the_boundary_A": [-22, -18, -14, -10, -6, -2, 2, 6, 10, 14], "eV": [0.01, 0.0, 0.0, -0.01, 0.0, -0.02, 0.05, 0.02, -0.01, 0.0]}, "structures": {"about": "Cartesian positions in Å, both relaxed in r²SCAN. The doped one has the lowest site at the interface, and began from PET-MAD's relaxed structure. Atoms count from 1.", "cell": [[-6.0771, 0.0, 0.0], [-3.0385, -5.8078, 0.0], [0.0, 0.0, 51.5767]], "boundary_z": 29.75, "held_atoms": [1, 2, 3, 4, 5, 15, 21, 22, 23, 24, 25, 35, 99, 100, 103, 104, 107, 108, 111, 112], "clean": ["Ga -4.551 -5.758 7.304", "Ga -3.031 -2.862 6.695", "O -4.551 -1.605 6.446", "O -4.551 -4.112 6.426", "O -3.031 -5.745 8.366", "Ga -1.512 -2.852 9.606", "Ga -6.070 -1.423 13.321", "Ga -6.070 -0.034 10.320", "Ga -7.589 -4.256 12.531", "O -4.551 -1.232 10.441", "O -3.031 -3.035 12.441", "O -7.589 -4.463 10.524", "O -3.031 -5.638 12.351", "O -4.551 -1.383 14.358", "O -3.031 -2.885 8.588", "Ga -6.070 -4.334 15.493", "Ga -4.551 -1.515 16.293", "O -3.031 -2.723 16.366", "O -3.031 -0.115 16.470", "O -7.589 -4.374 14.460", "Ga -7.589 -5.758 7.304", "Ga -6.070 -2.861 6.695", "O -1.512 -1.605 6.446", "O -7.589 -4.112 6.426", "O -6.070 -5.745 8.366", "Ga -4.550 -2.852 9.606", "Ga -3.031 -1.423 13.321", "Ga -3.031 -0.034 10.319", "Ga -4.551 -4.256 12.531", "O -1.512 -1.232 10.441", "O -6.070 -3.035 12.441", "O -4.551 -4.463 10.524", "O -6.070 -5.638 12.351", "O -1.512 -1.383 14.358", "O -6.070 -2.885 8.588", "Ga -3.031 -4.334 15.493", "Ga -1.512 -1.515 16.293", "O -6.070 -2.723 16.366", "O -6.070 -0.115 16.470", "O -4.551 -4.374 14.460", "Ga -4.551 -2.887 19.275", "Ga -6.070 -5.708 18.473", "O -7.589 -4.498 18.401", "O -4.551 -1.300 18.295", "O -3.032 -2.847 20.308", "Ga -4.551 -5.799 21.443", "Ga -3.032 -2.970 22.239", "O -7.589 -4.187 22.322", "O -1.512 -1.582 22.418", "O -3.032 -0.032 20.407", "Ga -1.512 -2.887 19.275", "Ga -3.032 -5.708 18.473", "O -4.551 -4.498 18.401", "O -1.512 -1.300 18.296", "O -6.070 -2.847 20.308", "Ga -7.589 -5.799 21.443", "Ga -6.070 -2.970 22.239", "O -4.551 -4.187 22.322", "O -4.551 -1.582 22.418", "O -6.070 -0.032 20.407", "Ga -3.031 -4.364 25.184", "Ga -1.512 -1.374 24.440", "O -3.032 -0.173 24.335", "O -3.032 -2.760 24.247", "O -7.589 -4.332 26.208", "Ga -6.070 -1.461 27.446", "Ga -7.590 -4.358 28.115", "O -6.070 -5.621 28.319", "O -6.070 -3.098 28.342", "O -1.513 -1.475 26.392", "Au -7.518 -4.353 33.089", "Au -9.039 -5.806 35.085", "Au -1.443 -1.451 37.083", "Au -4.479 -1.449 33.080", "Au -6.000 -2.901 35.086", "Au -7.520 -4.355 37.087", "Au -9.034 -5.802 31.125", "Au -5.995 -2.901 31.126", "Ga -6.070 -4.364 25.184", "Ga -4.551 -1.374 24.440", "O -6.070 -0.173 24.335", "O -6.070 -2.760 24.247", "O -4.551 -4.332 26.208", "Ga -3.032 -1.461 27.446", "Ga -4.551 -4.358 28.115", "O -3.032 -5.621 28.319", "O -3.032 -3.098 28.342", "O -4.551 -1.475 26.392", "Au -4.480 -4.353 33.089", "Au -6.000 -5.806 35.085", "Au -4.481 -1.451 37.083", "Au -1.441 -1.449 33.080", "Au -2.962 -2.901 35.086", "Au -4.481 -4.355 37.087", "Au -5.995 -5.802 31.125", "Au -2.957 -2.901 31.126", "Au -2.962 -0.001 39.084", "Au -4.481 -1.453 41.087", "Au -6.002 -2.907 43.080", "Au -7.528 -4.367 45.077", "Au -6.000 -0.001 39.084", "Au -1.443 -1.453 41.087", "Au -2.963 -2.907 43.080", "Au -4.490 -4.367 45.077", "Au -6.000 -2.902 39.085", "Au -7.520 -4.357 41.084", "Au -6.002 -0.003 43.080", "Au -1.451 -1.464 45.077", "Au -2.962 -2.902 39.085", "Au -4.481 -4.357 41.084", "Au -2.963 -0.003 43.080", "Au -4.490 -1.464 45.077"], "doped": ["Ga -4.551 -5.758 7.483", "Ga -3.031 -2.862 6.873", "O -4.551 -1.605 6.625", "O -4.551 -4.112 6.604", "O -3.031 -5.745 8.545", "Ga -1.512 -2.852 9.785", "Ga -6.071 -1.423 13.496", "Ga -6.070 -0.033 10.498", "Ga -7.590 -4.255 12.707", "O -4.551 -1.232 10.620", "O -3.032 -3.034 12.616", "O -7.589 -4.464 10.701", "O -3.032 -5.636 12.528", "O -4.551 -1.383 14.532", "O -3.031 -2.885 8.767", "Ga -6.071 -4.333 15.667", "Ga -4.552 -1.514 16.466", "O -3.032 -2.722 16.541", "O -3.032 -0.115 16.642", "O -7.590 -4.372 14.635", "Ga -7.589 -5.758 7.483", "Ga -6.070 -2.861 6.873", "O -1.512 -1.605 6.624", "O -7.589 -4.112 6.604", "O -6.070 -5.745 8.545", "Ga -4.551 -2.852 9.784", "Ga -3.032 -1.423 13.496", "Ga -3.032 -0.033 10.498", "Ga -4.551 -4.255 12.707", "O -1.512 -1.232 10.620", "O -6.070 -3.034 12.616", "O -4.551 -4.463 10.701", "O -6.070 -5.636 12.528", "O -1.513 -1.383 14.532", "O -6.070 -2.885 8.767", "Ga -3.032 -4.333 15.667", "Ga -1.513 -1.514 16.466", "O -6.071 -2.722 16.541", "O -6.071 -0.115 16.642", "O -4.551 -4.372 14.635", "Ga -4.552 -2.887 19.442", "Ga -6.071 -5.706 18.643", "O -7.591 -4.497 18.568", "O -4.552 -1.298 18.467", "O -3.033 -2.847 20.475", "Ga -4.552 -5.798 21.610", "Ga -3.033 -2.971 22.404", "O -7.591 -4.187 22.489", "O -1.514 -1.583 22.581", "O -3.033 -0.030 20.575", "Ga -1.514 -2.887 19.443", "Ga -3.033 -5.706 18.643", "O -4.552 -4.497 18.568", "O -1.513 -1.298 18.467", "O -6.072 -2.847 20.475", "Ga -7.591 -5.798 21.610", "Ga -6.072 -2.971 22.404", "O -4.553 -4.187 22.489", "O -4.553 -1.583 22.581", "O -6.072 -0.030 20.575", "Ga -3.034 -4.364 25.343", "Ga -1.515 -1.372 24.597", "O -3.034 -0.172 24.493", "O -3.034 -2.759 24.408", "O -7.592 -4.334 26.367", "Ga -6.074 -1.461 27.600", "Ga -7.593 -4.360 28.273", "O -6.072 -5.622 28.471", "O -6.075 -3.097 28.495", "O -1.515 -1.475 26.547", "Au -7.516 -4.369 33.154", "Au -9.027 -5.819 35.112", "Au -1.441 -1.452 37.104", "Pt -4.478 -1.451 33.170", "Au -5.988 -2.894 35.112", "Au -7.518 -4.345 37.089", "Au -8.997 -5.817 31.227", "Au -5.958 -2.894 31.228", "Ga -6.073 -4.364 25.343", "Ga -4.553 -1.373 24.598", "O -6.072 -0.172 24.493", "O -6.072 -2.759 24.408", "O -4.553 -4.332 26.367", "Ga -3.034 -1.461 27.600", "Ga -4.554 -4.358 28.274", "O -3.037 -5.622 28.473", "O -3.033 -3.098 28.495", "O -4.554 -1.475 26.549", "Au -4.475 -4.341 33.154", "Au -6.007 -5.818 35.110", "Au -4.479 -1.452 37.120", "Au -1.435 -1.452 33.133", "Au -2.968 -2.891 35.112", "Au -4.480 -4.367 37.089", "Au -6.022 -5.815 31.232", "Au -2.985 -2.890 31.230", "Au -2.963 0.002 39.097", "Au -4.481 -1.453 41.094", "Au -6.002 -2.907 43.080", "Au -7.528 -4.367 45.077", "Au -5.997 0.001 39.095", "Au -1.442 -1.453 41.087", "Au -2.963 -2.907 43.080", "Au -4.490 -4.367 45.077", "Au -5.998 -2.908 39.097", "Au -7.520 -4.355 41.090", "Au -6.002 -0.003 43.080", "Au -1.451 -1.464 45.077", "Au -2.963 -2.907 39.096", "Au -4.481 -4.359 41.090", "Au -2.963 -0.003 43.080", "Au -4.490 -1.464 45.077"]}, "run_times": ["r²SCAN relaxation in our DFT code, 14 runs (112 to 113 atoms): 188 to 684 s each on 16 vCPUs (AMD EPYC).", "search of the dopant's sites with the learned potential PET-MAD (112 atoms): 273 s on 16 vCPUs (AMD EPYC).", "r²SCAN single point in our DFT code, 14 runs (1 to 112 atoms): 12 to 585 s each on 16 vCPUs (AMD EPYC).", "HSE06 single point in our DFT code, 4 runs (112 atoms): 292 to 683 s each on 60 vCPUs (Intel Xeon).", "HSE06 single point in our DFT code, 4 runs (112 atoms): 272 to 294 s each on 32 vCPUs (AMD EPYC).", "r²SCAN relaxation in our DFT code, 3 runs (448 atoms): 369 to 1,720 s each on 32 vCPUs (AMD EPYC).", "r²SCAN single point in our DFT code, 3 runs (448 atoms): 421 to 1,339 s each on 32 vCPUs (AMD EPYC).", "r²SCAN band edges of a bulk crystal in our DFT code, 2 runs (10 atoms): 10 to 37 s each on 16 vCPUs (AMD EPYC).", "HSE06 band edges of a bulk crystal in our DFT code (10 atoms): 34 s on 16 vCPUs (AMD EPYC)."]}